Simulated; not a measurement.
{"material": "amorphous In₆₄Ga₂₁Sn₁₅ oxide", "family": "amorphous oxide semiconductors", "design": {"base": "In", "second": "Ga", "second_percent": 21, "third": "Sn", "third_percent": 15, "fourth": null, "fourth_percent": 0}, "nominal_atomic_percent": {"Ga": 8.16, "In": 24.85, "O": 61.17, "Sn": 5.83}, "method": "One cell of this glass, which learned potentials quenched from the melt and DFT then relaxed. One cell's values scatter about the glass's. Springs kept the hot anions from pairing. So fast a quench leaves more disorder than a real glass has, and the composition may really crystallise or unmix. VASP then calculated the cells in r²SCAN+rVV10 at one k-point, without spin. A cell counts as relaxed if no force is over 0.15 eV/Å. A learned potential proposes how the ions follow a strain or a field, and directions in which it slides are pinned. That can leave one cell's modulus a fifth too high. The moduli are Voigt's averages, an upper bound. Neighbours are counted within 1.32 times the cation's usual distance to its three nearest anions, and their means are over the cations. The mean bond length averages each kind of bond's median. The formation energy is from the elements' crystals and molecules, whose runs had their own cutoff and k-meshes, with no correction. The electrons' responses are plain r²SCAN's. ε∞ is from our DFT code, by perturbation theory on a 3×3×3 mesh, with the cells as VASP had relaxed them. The ions' part of κ is VASP's, with Born charges from a finite field at one k-point. The spectrum is VASP's, of independent electrons on a 3×3×3 mesh, with the empty bands raised by HSE06's shift. Tauc's line is fitted where α is 30,000 to 200,000 per cm, and no gap is given where it ends well below the cells' lowest transitions. The index is at 633 nm, from our DFT code's ε∞, with that spectrum's dispersion.", "check_against_measurements": {"summary": "Against measurements on dense films and bulk glasses of oxides and oxynitrides, this method's mean error, and its root-mean-square error in a change, were: density 1% low and 5% (45 cases); Young's modulus 18% low and 21% (29 cases); index 1% high and 3% (34 cases); dielectric constant κ 3% low and 37% (76 cases); Tauc gap 13% low and 23% (31 cases, and 1 with no value). Over amorphous materials of all sorts, they were 1% high and 2% for 50 bond lengths, and 1% high and 13% for 53 coordination numbers. No formation energy or thermal conductivity was compared. Those cases had ε∞ from VASP's finite field at one k-point, so the index and κ with our DFT code's ε∞ haven't been compared with measurements.", "properties": {"density": {"bar": "met", "least_change_taken_as_resolved": "12%"}, "Young's modulus": {"bar": "missed, with an error in a change of 21% (23% among films), against a bar of 11% and 64% for predicting no change", "least_change_taken_as_resolved": "26%"}, "refractive index": {"bar": "missed, with an error in a change of 4.1% among films, against a bar of 3.5% and 19% for predicting no change", "least_change_taken_as_resolved": "7%"}, "dielectric constant κ": {"bar": "missed, with an error in a change of 37% (45% among films), against a bar of 15% and 90% for predicting no change", "least_change_taken_as_resolved": "57%"}, "mean bond length": {"bar": "missed, with an error in a change of 2.7% among films, against a bar of 2% and 22% for predicting no change", "least_change_taken_as_resolved": "4%"}, "mean coordination number": {"bar": "missed, with an error in a change of 13% (15% among films), against a bar of 10% and 69% for predicting no change", "least_change_taken_as_resolved": "17%"}}}, "atoms_in_the_cell": {"Ga": 8, "In": 24, "O": 60, "Sn": 6}, "density_g_per_cm3": 6.521, "youngs_modulus_gpa": 108.812, "mean_coordination": 5.5, "mean_bond_length_angstrom": 2.09, "formation_energy_ev_per_atom": -1.827, "static_dielectric_constant": 15.06, "refractive_index": 2.132, "bulk_modulus_gpa": 112.571, "shear_modulus_gpa": 40.635, "electronic_dielectric_constant": 4.297, "hse06_gap_between_levels_at_gamma_ev": 2.393, "failures": [], "structure_from_the_learned_potential": {"cubic_cell_side_angstrom": 10.854, "positions_angstrom": {"Ga": [[5.574, 9.564, 4.425], [5.539, 3.551, 2.919], [3.312, 4.518, 9.726], [8.486, 2.137, 1.815], [8.892, 0.17, 9.833], [0.224, 0.287, 1.361], [9.123, 2.457, 5.109], [1.257, 3.191, 5.191]], "In": [[0.843, 6.732, 4.45], [2.806, 1.154, 9.519], [0.005, 0.612, 7.42], [5.519, 6.839, 8.026], [10.832, 2.95, 9.92], [1.252, 9.184, 9.737], [7.45, 10.217, 6.745], [5.44, 6.694, 1.11], [8.235, 7.91, 9.473], [4.35, 1.8, 6.158], [9.025, 5.652, 6.724], [4.376, 6.784, 3.988], [8.887, 10.442, 4.079], [9.959, 7.859, 1.4], [2.913, 5.416, 6.566], [1.583, 10.744, 4.134], [6.805, 9.992, 1.462], [0.316, 6.084, 9.016], [2.165, 6.143, 1.14], [10.85, 8.432, 6.626], [3.681, 9.574, 1.491], [5.285, 9.889, 9.39], [5.64, 2.43, 0.155], [8.281, 4.947, 10.461]], "O": [[1.546, 7.224, 10.238], [5.748, 0.411, 0.047], [7.614, 5.538, 4.961], [7.329, 9.016, 4.988], [6.905, 3.163, 1.68], [5.444, 10.713, 5.943], [10.274, 10.072, 9.018], [6.791, 8.675, 8.186], [5.28, 5.319, 2.746], [2.643, 5.805, 4.526], [7.319, 0.461, 8.554], [10.632, 0.274, 3.168], [1.26, 1.688, 0.452], [3.922, 2.807, 9.935], [7.79, 0.588, 2.563], [1.47, 4.487, 9.832], [8.802, 6.011, 2.412], [8.007, 1.05, 5.414], [4.956, 5.992, 5.966], [4.308, 2.577, 1.898], [6.795, 6.432, 10.313], [2.321, 0.166, 2.194], [1.204, 1.837, 8.542], [5.462, 3.144, 4.701], [1.127, 8.793, 4.838], [3.955, 5.454, 8.337], [8.221, 9.521, 10.79], [5.809, 2.901, 7.283], [0.487, 6.554, 2.353], [5.17, 10.284, 2.814], [2.737, 3.346, 6.291], [3.038, 10.122, 10.373], [9.685, 7.11, 5.178], [0.388, 9.407, 0.825], [5.379, 8.696, 0.375], [9.609, 7.334, 7.953], [8.71, 8.753, 2.759], [9.656, 10.106, 6.239], [1.895, 2.122, 3.871], [3.922, 5.418, 0.335], [1.06, 6.397, 6.961], [9.522, 1.126, 0.51], [2.768, 0.392, 5.729], [9.431, 1.778, 8.71], [9.668, 4.588, 8.774], [9.614, 3.771, 0.793], [1.42, 4.179, 1.91], [1.576, 9.566, 7.613], [4.116, 8.601, 5.107], [6.162, 7.705, 3.074], [8.328, 3.541, 6.434], [4.173, 8.439, 8.176], [9.277, 2.965, 3.323], [10.779, 2.051, 5.834], [0.132, 4.599, 4.57], [4.124, 0.391, 8.067], [7.083, 5.529, 7.636], [3.44, 7.564, 2.113], [9.592, 6.718, 10.581], [7.19, 3.248, 9.831]], "Sn": [[10.309, 4.614, 2.582], [7.628, 2.451, 8.076], [2.369, 2.378, 2.006], [6.29, 4.467, 6.017], [3.506, 9.688, 6.759], [7.967, 7.192, 3.886]]}}, "structure_relaxed_by_dft": {"cubic_cell_side_angstrom": 10.828, "positions_angstrom": {"Ga": [[5.537, 9.584, 4.417], [5.519, 3.548, 2.908], [3.328, 4.496, 9.693], [8.439, 2.092, 1.833], [8.841, 0.152, 9.827], [0.219, 0.288, 1.365], [9.117, 2.439, 5.094], [1.264, 3.204, 5.19]], "In": [[0.841, 6.727, 4.415], [2.785, 1.159, 9.495], [10.821, 0.598, 7.409], [5.539, 6.822, 8.056], [10.801, 2.952, 9.886], [1.257, 9.159, 9.715], [7.419, 10.18, 6.735], [5.437, 6.671, 1.087], [8.249, 7.899, 9.429], [4.325, 1.811, 6.157], [9.045, 5.607, 6.679], [4.365, 6.789, 3.963], [8.868, 10.405, 4.089], [9.93, 7.848, 1.373], [2.932, 5.437, 6.542], [1.551, 10.761, 4.155], [6.765, 9.914, 1.49], [0.333, 6.068, 8.986], [2.153, 6.094, 1.129], [10.821, 8.403, 6.604], [3.623, 9.53, 1.496], [5.267, 9.873, 9.378], [5.637, 2.414, 0.145], [8.267, 4.933, 10.415]], "O": [[1.561, 7.205, 10.217], [5.793, 0.402, 0.058], [7.605, 5.492, 4.906], [7.278, 8.973, 4.976], [6.894, 3.161, 1.673], [5.425, 10.709, 5.943], [10.219, 10.01, 9.0], [6.779, 8.658, 8.168], [5.279, 5.325, 2.747], [2.634, 5.788, 4.498], [7.283, 0.447, 8.547], [10.587, 0.331, 3.173], [1.24, 1.694, 0.437], [3.939, 2.785, 9.876], [7.727, 0.554, 2.598], [1.48, 4.482, 9.837], [8.754, 5.988, 2.374], [7.976, 1.046, 5.428], [4.964, 6.01, 5.937], [4.289, 2.588, 1.867], [6.773, 6.423, 10.24], [2.285, 0.175, 2.199], [1.19, 1.839, 8.507], [5.433, 3.134, 4.692], [1.114, 8.789, 4.812], [3.977, 5.445, 8.312], [8.21, 9.453, 10.809], [5.796, 2.903, 7.261], [0.47, 6.533, 2.332], [5.104, 10.277, 2.801], [2.733, 3.365, 6.312], [3.024, 10.111, 10.361], [9.66, 7.086, 5.151], [0.401, 9.383, 0.823], [5.33, 8.666, 0.362], [9.594, 7.298, 7.918], [8.749, 8.724, 2.791], [9.623, 10.071, 6.224], [1.961, 2.142, 3.886], [3.932, 5.381, 0.345], [1.079, 6.395, 6.946], [9.468, 1.105, 0.53], [2.747, 0.406, 5.743], [9.402, 1.757, 8.692], [9.671, 4.565, 8.723], [9.601, 3.768, 0.77], [1.397, 4.154, 1.922], [1.563, 9.549, 7.6], [4.08, 8.595, 5.085], [6.173, 7.718, 2.986], [8.326, 3.526, 6.417], [4.162, 8.411, 8.159], [9.248, 2.951, 3.308], [10.781, 2.002, 5.796], [0.1, 4.593, 4.581], [4.115, 0.39, 8.06], [7.098, 5.524, 7.595], [3.397, 7.531, 2.116], [9.588, 6.684, 10.539], [7.166, 3.251, 9.788]], "Sn": [[10.263, 4.602, 2.564], [7.605, 2.431, 8.044], [2.357, 2.366, 2.001], [6.277, 4.47, 5.994], [3.494, 9.666, 6.752], [7.94, 7.166, 3.864]]}}, "run_times": ["r²SCAN response to a field in our DFT code, 4 runs (98 to 103 atoms): 29 s each on one H100."]}